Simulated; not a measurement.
{"formula": "V6PtAl5", "space_group": "Immm", "property": "altermagnetism and spin splitting", "method": {"name": "r²SCAN", "program": "dft", "known_error": "Its classing of a given order agreed with a second analysis for all 137 antiferromagnets in our tests, so it is as sure as the calculated order and structure."}, "notes": ["In the calculated order, spins are opposed in all of the V2–V2 pairs at 2.64 Å and in all of the V1–V2 pairs at 2.69 Å. An element's sites are numbered as they come in the structure. The real crystal's pattern can be another.", "The values leave out spin–orbit coupling.", "The remaining notes are on the crystal's structure and ground state.", "r²SCAN can give a metal moments that are too large, or that the real one lacks, and can choose the wrong order.", "r²SCAN's large moments on V made several metals' volumes over 5% too large in our tests."], "values": {"is_altermagnet": false, "largest_spin_moment_within_a_sphere_μB": 1.71}, "structure": {"cell": {"a": 3.986, "b": 8.19, "c": 10.658}, "sites": [["V", "4g", 0, 0.2696, 0], ["V", "8l", 0, 0.2399, 0.3307], ["Pt", "2b", 0, 0.5, 0.5], ["Al", "2c", 0.5, 0.5, 0], ["Al", "4i", 0, 0, 0.1473], ["Al", "4j", 0.5, 0, 0.3229]], "relaxed_in": "r²SCAN", "starting_structure": "a calculated one from the Alexandria database"}, "ground_state": {"method": "r²SCAN", "program": "dft", "energy_above_hull_meV_per_atom": 21, "magnetic_order": "antiferromagnetic"}, "notes_on_the_results": {"notes": ["It isn't an altermagnet, since an inversion takes one spin's atoms to the other's, which makes the two spins' bands the same at every k-point. None of the orders that were searched is one."]}}